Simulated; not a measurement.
{"formula": "LaMgAu2Al2", "space_group": "P-3m1", "property": "Mössbauer parameters", "of": {"nucleus": "197Au"}, "method": {"name": "r²SCAN", "program": "dft", "known_error": "Those of linear gold(I) were 11 to 38% too small, and those of square-planar gold(III) up to 1.9 mm/s off, most of all where the measured one is near zero."}, "notes": ["Spin–orbit coupling is left out, which can move the gradients at and beside Au. In our tests it moved some heavy elements' by next to nothing, and Bi's in Bi₂Se₃ by over half.", "The line was fitted to shifts from −1.47 to +2.45 mm/s, so one outside that range may be further off."], "structure": {"cell": {"a": 4.461, "c": 7.303}, "sites": [["La", "1a", 0, 0, 0], ["Mg", "1b", 0, 0, 0.5], ["Au", "2d", "1/3", "2/3", 0.3], ["Al", "2d", "1/3", "2/3", 0.6912]], "relaxed_in": "r²SCAN", "starting_structure": "a calculated one from the Alexandria database"}, "values": {"sites": {"Au": {"isomer_shift_mm_per_s": null, "quadrupole_splitting_mm_per_s": 1.46, "Vzz_1e21_V_per_m2": 13.7, "asymmetry": 0, "Vzz_axis": "along c (towards a neighbouring Al)"}}}, "ground_state": {"method": "r²SCAN", "program": "dft", "energy_above_hull_meV_per_atom": 31, "magnetic_order": "none"}, "notes_on_the_results": {"notes": ["The parameters are for atoms at rest. Velocities are for the γ ray of 77.3 keV. The splitting has the sign of eQVzz, for the ground level's tabulated quadrupole moment Q of +547 mb (Stone, IAEA, INDC(NDS)-0833, 2021).", "At Au the isomer shift comes out as +5.34 mm/s.", "By Löwdin's projections in the DFT code, Au's d orbitals hold 9.59 electrons, and dxy + dx²−y² − (dxz + dyz)/2 − dz² is −0.03, with z along the axis of Vzz. These counts move charge from anions to cations, so they compare only between sites with like neighbours, and to about 0.03 electron. A positive imbalance makes Vzz more positive, but uneven p orbitals, which aren't counted, often outweigh it.", "The isomer shift is against a source in Pt, from the density at the nucleus by a straight line that is fitted to the measured shifts of 12 sites. It misses those by nearly a fifth of their range, so the shift isn't given as a value."]}, "run_times": {"this_property": ["r²SCAN single point with electric field gradients (6 atoms, 3,564 k-points): 49 s on 4 vCPUs (Intel Xeon).", "r²SCAN single point with electric field gradients on a coarser k-mesh as a check (6 atoms, 1,764 k-points): 34 s on 4 vCPUs (Intel Xeon).", "r²SCAN single point (6 atoms, 847 k-points): 15 s on 4 vCPUs (AMD EPYC).", "Together these used 6.5 vCPU-minutes."]}}